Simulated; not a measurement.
{"material": "amorphous TeO₂", "defect": "interstitial Ag", "method": "These results are calculated by density functional theory, in the hybrid HSE06 unless a key names another functional. The film is modelled by 6 periodic cells, with no surface, which were chosen from 8 for a low energy and a wide gap. First the learned potential PET-MAD-S 1.6 quenched them from the melt at about 50 K/ps, with springs to keep hot anions from pairing. r²SCAN then aged each by keeping whichever of over 100 local disturbances lowered it, and r²SCAN+rVV10 relaxed it to zero stress. Plain r²SCAN then relaxed its atoms once more. Each site is a random hollow of a cell. The film only relaxes about the defect, and isn't melted or annealed with it, so an impurity that was there during growth may be bonded otherwise. The search can move the defect by a bond or more, and to another place at each charge. Our plane-wave PAW DFT code relaxed each charge at fixed volume and spin, first in r²SCAN (500 eV) from distorted starts and from the neighbouring charges' structures, and then in HSE06 (450 eV) from the best of those, at Γ. Spin–orbit coupling and zero-point motion are left out. Charged cells have Kumagai and Oba's correction, and vertical levels that of Gake et al., both in our own code, with the film's dielectric constants from perturbation theory in r²SCAN, at Γ in one to three of its cells.", "known_error": "In our tests, mostly on vacancies, H and main-group guests in oxides and nitrides, a site's thermodynamic level in HSE06 moved by 0.05 eV in VASP at the same structures (root mean square), by 0.2 in a cell four times as large, and by 0.2 with 60% more starts, which moved a mean of six sites by 0.1. Most hardly moved, and a few by 1 eV or more. Those starts moved HSE06's vertical levels by 0.4 eV, and formation energies in both HSE06 and r²SCAN by 0.2, apart from two sites in Si₃N₄. Where we compared them, HSE06's gaps of such cells lay from about 1.5 eV under measured ones (SiO₂ and AlN) to about 1 over (Nb₂O₅), so whether a level near an edge is in a real film's gap isn't settled.", "check_against_measurements": "In HSE06, eleven vertical levels in amorphous oxides were 0.9 eV from measured absorption, photoemission and detrapping energies (root mean square), which misses our bar of 0.6, though an absorption also has the attraction that these leave out. The error in a change was 1.2 eV, against 2.1 for predicting none. HSE06's thermodynamic levels in two silicate glasses failed against redox potentials in melts: under 80% of pairs were in order, and changes were worse than predicting none. A melt compensates each charge and these cells don't, and the errors follow the defect's charge, by about 1 eV for each unit.", "definitions": "A level is the Fermi level at which two relaxed charges are equal in energy, whatever barrier lies between them. A vertical level keeps the atoms of its first charge, and has no attraction between electron and hole. Each method's edges are its own highest filled and lowest empty levels of the same cell with nothing added. They can be tail states, and they and the film's own traps can lie on the miscoordinated atoms that a fast quench leaves. U is the level at which a charge gains an electron less that at which it loses one. It is given only at sites where every carrier is on or beside the defect, and the spin on the Ag changes in both steps with no bond between anions made or broken, so its mean needn't be the difference of the mean levels. A carrier counts as spread if under about half of it lies in a sphere of 15 atoms' volume. So small a cell can't hold a shallow, hydrogen-like state. A state with no unpaired electron is spin-restricted. Each method has its own state of each charge, which is the lowest that it found, except that one with a spread carrier has to be 0.7 eV lower to count, and one with a carrier trapped elsewhere 0.5 eV. Charges that weren't tried can be lower, as the film itself can trap further carriers. A bond is any contact within 0.45 Å of the covalent radii's sum that no third atom bridges at over 80°. Formation energies have the Fermi level at the method's own valence edge, and exchange atoms with fcc Ag. They leave out what the glass itself gained, where undoing the defect shows a gain. If the Ag held all the change, its formal valence would be the charge. An atom's spin or share is that in its Voronoi cell.", "charges_tried": ["+3", "+2", "+1", "0", "−1"], "site": "3 of 6", "place_angstrom": [6.58, 1.04, 8.33], "the_host_cells_atoms_by_number_of_bonds_in_r2scan": {"O": {"1": 4, "2": 59, "3": 5}, "Te": {"3": 6, "4": 21, "5": 7}}, "structure_before_relaxing_made_from_the_r2scan_host": {"lattice_angstrom": [[11.689, 0.413, 0.108], [0.408, 12.159, -0.186], [0.103, -0.189, 11.283]], "positions_angstrom": {"O1": [3.26, 4.94, 6.33], "O2": [4.18, 8.96, 10.59], "O3": [10.74, 4.18, 10.02], "O4": [5.55, 7.62, 1.23], "O5": [5.64, 3.93, 7.05], "O6": [0.35, 11.66, 9.03], "O7": [6.47, 4.13, 11.32], "O8": [8.82, 3.0, 3.57], "O9": [9.01, 12.42, 3.95], "O10": [1.46, 7.11, 0.15], "O11": [7.77, 5.45, 6.95], "O12": [10.88, 8.06, 4.29], "O13": [7.81, 9.71, 9.44], "O14": [1.95, 4.43, 10.61], "O15": [10.85, 7.01, 6.99], "O16": [8.89, 3.19, 0.95], "O17": [8.99, 0.51, 8.38], "O18": [0.44, 1.87, 5.2], "O19": [8.43, 5.95, 0.67], "O20": [6.99, 1.53, 10.5], "O21": [9.34, 10.75, 6.12], "O22": [8.94, 6.04, 4.64], "O23": [3.32, 7.07, 8.17], "O24": [5.22, 1.36, 7.02], "O25": [9.99, 0.0, 0.33], "O26": [1.69, 9.09, 3.88], "O27": [10.62, 7.76, 0.66], "O28": [4.15, 11.23, 5.41], "O29": [8.18, 9.56, 4.22], "O30": [6.61, 2.47, 1.99], "O31": [1.73, 1.72, 9.94], "O32": [3.09, 8.32, 1.69], "O33": [6.19, 5.41, 9.15], "O34": [1.6, 1.04, 2.68], "O35": [4.72, 3.92, 3.41], "O36": [8.31, 3.49, 9.14], "O37": [-0.43, -0.4, 6.59], "O38": [5.25, 12.32, 0.53], "O39": [4.53, 6.67, 3.9], "O40": [9.64, 10.31, 2.04], "O41": [8.12, 8.68, 0.53], "O42": [9.12, 7.38, 9.28], "O43": [6.41, 10.2, 6.38], "O44": [9.87, 3.98, 5.93], "O45": [3.16, 2.78, 8.02], "O46": [11.67, 6.57, 9.51], "O47": [6.04, 2.11, 4.54], "O48": [1.32, 6.47, 2.78], "O49": [2.12, 3.72, 2.27], "O50": [3.59, 11.19, 2.5], "O51": [4.33, 10.13, 8.07], "O52": [3.75, 5.55, 1.47], "O53": [4.48, 1.19, 9.74], "O54": [6.17, 12.07, 3.06], "O55": [6.7, 7.77, 7.94], "O56": [3.46, 1.34, 4.48], "O57": [1.02, 9.96, -0.29], "O58": [2.28, 9.59, 6.5], "O59": [5.37, 9.34, 3.53], "O60": [10.89, 2.61, 7.91], "O61": [13.44, 7.4, 5.84], "O62": [10.43, 5.86, 2.52], "O63": [10.73, 1.4, 2.59], "O64": [6.58, 7.69, 5.28], "O65": [7.82, 2.35, 6.4], "O66": [0.48, 2.58, 0.81], "O67": [7.73, 11.53, 0.38], "O68": [3.0, 11.38, 9.91], "Te69": [7.51, 4.32, 1.57], "Te70": [2.09, 5.96, 7.38], "Te71": [4.98, 1.97, 2.93], "Te72": [4.38, 9.57, 6.23], "Te73": [6.7, 0.92, 5.91], "Te74": [9.26, 10.42, 0.15], "Te75": [0.16, 5.71, -0.1], "Te76": [0.6, 11.78, -0.38], "Te77": [10.84, 6.19, 4.36], "Te78": [8.11, 4.29, 5.34], "Te79": [9.74, 10.68, 4.1], "Te80": [10.57, 11.31, 7.82], "Te81": [9.13, 7.36, 1.74], "Te82": [5.95, 5.99, 7.35], "Te83": [7.79, 8.96, 6.11], "Te84": [2.77, 12.04, 4.05], "Te85": [2.89, 9.55, 9.37], "Te86": [10.13, 6.02, 8.36], "Te87": [2.26, 3.03, 0.23], "Te88": [6.46, 3.32, 9.58], "Te89": [9.98, 2.54, 9.64], "Te90": [4.12, 3.04, 6.4], "Te91": [8.81, 1.54, 2.38], "Te92": [10.5, 1.92, 6.14], "Te93": [3.95, 7.2, 0.35], "Te94": [7.35, 7.98, 9.83], "Te95": [6.05, 7.59, 3.32], "Te96": [1.2, 8.15, 1.98], "Te97": [6.43, 12.06, 10.26], "Te98": [5.39, 10.77, 1.97], "Te99": [0.35, 2.43, 2.8], "Te100": [0.9, 8.7, 5.53], "Te101": [2.93, 0.85, 8.75], "Te102": [3.2, 5.15, 3.25], "Ag103": [6.58, 1.04, 8.33]}}, "gap_in_hse06_ev": 3.94, "gap_in_r2scan_ev": 3.1, "levels": [{"charges": "+3/+2", "above_valence_edge_in_hse06_ev": 2.03, "below_conduction_edge_in_hse06_ev": 1.91, "above_valence_edge_in_r2scan_ev": 1.25, "notes_on_hse06": ["Here a carrier lies mainly on the film's atoms beyond the defect's first neighbours at charge +3, in a trap that the film has anyway or that the defect made."]}, {"charges": "+2/+1", "above_valence_edge_in_hse06_ev": 0.28, "below_conduction_edge_in_hse06_ev": 3.67, "above_valence_edge_in_r2scan_ev": -0.04}, {"charges": "+1/0", "above_valence_edge_in_hse06_ev": 2.89, "below_conduction_edge_in_hse06_ev": 1.05, "above_valence_edge_in_r2scan_ev": 2.35}, {"charges": "0/−1", "above_valence_edge_in_hse06_ev": 2.02, "below_conduction_edge_in_hse06_ev": 1.92, "above_valence_edge_in_r2scan_ev": 1.63}, {"charges": "+3/+1", "above_valence_edge_in_hse06_ev": 1.15, "below_conduction_edge_in_hse06_ev": 2.79, "above_valence_edge_in_r2scan_ev": 0.61, "notes_on_hse06": ["Here a carrier lies mainly on the film's atoms beyond the defect's first neighbours at charge +3, in a trap that the film has anyway or that the defect made."]}, {"charges": "+1/−1", "above_valence_edge_in_hse06_ev": 2.45, "below_conduction_edge_in_hse06_ev": 1.49, "above_valence_edge_in_r2scan_ev": 1.99}], "vertical_levels": [{"from_charge": "+2", "to_charge": "+1", "above_valence_edge_in_hse06_ev": 1.63, "below_conduction_edge_in_hse06_ev": 2.31}, {"from_charge": "+1", "to_charge": "0", "above_valence_edge_in_hse06_ev": 3.85, "below_conduction_edge_in_hse06_ev": 0.09}, {"from_charge": "0", "to_charge": "+1", "above_valence_edge_in_hse06_ev": 1.67, "below_conduction_edge_in_hse06_ev": 2.27}, {"from_charge": "0", "to_charge": "−1", "above_valence_edge_in_hse06_ev": 3.6, "below_conduction_edge_in_hse06_ev": 0.34}, {"from_charge": "−1", "to_charge": "0", "above_valence_edge_in_hse06_ev": 0.73, "below_conduction_edge_in_hse06_ev": 3.21}], "u_by_charge_in_hse06_ev": {"+1": 2.61, "0": -0.87}, "states_in_hse06": [{"charge": "+3", "unpaired_electrons": 0, "carriers": "some trapped elsewhere in the film", "lowest_of_the_charges_tried_at_fermi_levels": "below 1.15 eV", "formation_energy_in_r2scan_ev": -2.06, "correction_included_in_hse06_ev": 1.32, "bonds_of_the_added_Ag": "O at 2.27, O at 2.29, O at 2.46, Te at 2.99, Te at 3.25 Å", "trapped_pairs": [{"what": "two holes, on a Te that five or six short bonds show to be hexavalent", "mainly_on": [{"atom": "Te74", "from_the_added_atom_angstrom": 3.9, "bonds": "O at 1.83, O at 1.83, O at 1.88, O at 1.91, O at 1.97 Å"}]}], "other_minima": [{"uncorrected_energy_over_this_in_hse06_ev": 0.26, "unpaired_electrons": 0, "carriers": "on or beside the defect"}], "unpaired_electrons_tried_in_either_method": [0, 2], "starts": {"HSE06": 2, "r²SCAN": 20}, "largest_force_ev_per_angstrom": 0.036, "relaxed_positions_of_atoms_that_moved_over_0.15_angstrom": {"O1": [2.26, 4.86, 6.69], "O2": [4.53, 8.94, 10.44], "O5": [4.73, 4.35, 7.75], "O6": [0.55, 11.34, 9.07], "O7": [6.76, 4.13, 11.15], "O8": [8.57, 2.97, 3.34], "O11": [7.53, 5.05, 7.23], "O12": [11.06, 8.11, 4.62], "O13": [8.11, 9.61, 9.73], "O14": [1.83, 4.28, 10.69], "O15": [11.24, 6.77, 7.21], "O16": [8.83, 2.95, 0.83], "O17": [9.2, 0.23, 8.51], "O18": [0.18, 1.77, 5.11], "O19": [8.77, 5.79, 0.92], "O20": [6.71, 1.43, 10.26], "O21": [9.56, 10.82, 6.02], "O22": [9.14, 6.25, 5.4], "O23": [3.83, 7.04, 7.82], "O24": [5.03, 1.82, 6.97], "O25": [9.88, -1.51, -0.57], "O26": [1.77, 9.21, 3.77], "O27": [10.76, 7.69, 1.08], "O28": [4.33, 11.47, 5.43], "O29": [8.3, 9.58, 4.11], "O30": [6.45, 2.43, 1.8], "O31": [1.46, 1.58, 10.04], "O32": [3.13, 8.4, 1.52], "O33": [6.1, 5.97, 9.19], "O34": [1.46, 1.07, 2.82], "O35": [4.7, 4.06, 3.13], "O36": [8.55, 3.11, 9.15], "O37": [-0.26, -0.32, 6.68], "O38": [4.95, 12.67, 0.59], "O39": [4.47, 6.78, 3.76], "O40": [9.64, 10.72, 1.8], "O41": [8.2, 8.59, 0.75], "O42": [9.05, 7.15, 9.15], "O43": [6.64, 10.25, 6.28], "O45": [2.57, 2.56, 7.8], "O46": [11.57, 6.5, 9.73], "O47": [5.93, 2.37, 4.44], "O48": [1.45, 6.57, 2.82], "O49": [1.97, 3.81, 2.22], "O50": [3.5, 11.33, 2.71], "O51": [4.55, 10.22, 7.95], "O52": [3.66, 5.61, 1.37], "O53": [4.19, 1.36, 9.55], "O54": [6.08, 12.2, 3.06], "O55": [6.77, 8.02, 7.87], "O56": [3.32, 1.63, 4.61], "O57": [1.37, 9.78, -0.27], "O58": [2.48, 9.77, 6.4], "O59": [5.43, 9.41, 3.41], "O60": [11.0, 2.55, 8.02], "O61": [13.53, 7.65, 5.9], "O62": [10.39, 5.82, 3.08], "O63": [10.56, 1.26, 2.59], "O65": [7.62, 2.49, 6.38], "O66": [0.32, 2.44, 0.9], "O67": [7.39, 11.53, 0.38], "O68": [3.36, 11.36, 9.93], "Te69": [7.57, 4.13, 1.61], "Te70": [2.02, 6.46, 7.55], "Te71": [4.86, 2.14, 2.86], "Te72": [4.47, 9.75, 6.09], "Te73": [6.39, 1.2, 5.83], "Te74": [8.7, 10.27, 0.23], "Te75": [0.18, 5.58, 0.08], "Te76": [0.24, 11.19, -0.38], "Te77": [10.98, 6.25, 4.89], "Te78": [8.13, 4.41, 5.57], "Te80": [10.82, 11.13, 7.72], "Te81": [9.29, 7.14, 2.1], "Te82": [5.64, 6.08, 7.39], "Te83": [7.86, 8.85, 5.95], "Te84": [2.72, 12.26, 4.23], "Te85": [3.25, 9.59, 9.29], "Te86": [10.26, 5.82, 8.49], "Te87": [2.09, 2.91, 0.39], "Te88": [6.71, 3.21, 9.53], "Te89": [10.25, 2.46, 9.8], "Te90": [3.69, 3.32, 6.53], "Te91": [8.65, 1.38, 2.36], "Te92": [10.4, 1.86, 6.31], "Te94": [7.3, 7.74, 9.66], "Te95": [5.99, 7.61, 3.15], "Te97": [5.77, 12.2, 10.22], "Te98": [5.22, 10.91, 2.06], "Te99": [0.08, 2.32, 2.89], "Te100": [1.02, 8.92, 5.41], "Te101": [2.54, 0.81, 8.73], "Te102": [3.11, 5.23, 3.14], "Ag103": [7.21, -0.83, 8.23]}}, {"charge": "+2", "unpaired_electrons": 1, "carriers": "on or beside the defect", "formation_energy_in_r2scan_ev": -0.81, "correction_included_in_hse06_ev": 0.67, "bonds_of_the_added_Ag": "O at 2.10, O at 2.12, O at 2.24, Te at 2.63 Å", "atoms_with_most_spin": [{"atom": "Ag103", "spin": 0.38}, {"atom": "O13", "spin": 0.13, "from_the_added_atom_angstrom": 2.1, "bonds": "Te at 1.86, Ag at 2.12 Å"}, {"atom": "O43", "spin": 0.12, "from_the_added_atom_angstrom": 2.1, "bonds": "Te at 1.86, Ag at 2.10 Å"}, {"atom": "O24", "spin": 0.1, "from_the_added_atom_angstrom": 2.2, "bonds": "Te at 1.87, Ag at 2.24 Å"}], "unpaired_electrons_tried_in_either_method": [1], "starts": {"HSE06": 2, "r²SCAN": 24}, "largest_force_ev_per_angstrom": 0.038, "relaxed_positions_of_atoms_that_moved_over_0.15_angstrom": {"O1": [3.06, 4.63, 6.1], "O2": [4.03, 8.95, 10.71], "O9": [9.18, 12.35, 3.81], "O13": [7.64, 9.72, 9.38], "O17": [8.93, 0.38, 8.18], "O19": [8.3, 6.02, 0.57], "O20": [7.02, 1.66, 10.58], "O21": [9.62, 10.64, 5.96], "O23": [3.32, 6.78, 7.97], "O24": [5.7, 0.89, 7.33], "O26": [1.6, 8.86, 3.94], "O28": [3.88, 11.09, 5.5], "O29": [8.3, 9.52, 4.12], "O30": [6.59, 2.56, 2.16], "O32": [3.07, 8.18, 1.82], "O35": [4.63, 3.87, 3.7], "O37": [-0.33, -0.27, 6.59], "O38": [5.25, 12.5, 0.71], "O40": [9.62, 10.2, 1.9], "O41": [8.12, 8.72, 0.34], "O43": [6.66, 10.18, 6.28], "O47": [6.02, 2.04, 4.74], "O48": [1.08, 6.38, 2.62], "O51": [4.24, 9.99, 8.04], "O56": [3.4, 1.28, 4.61], "O58": [2.14, 9.26, 6.56], "O61": [13.33, 7.14, 5.76], "O62": [10.24, 5.84, 2.37], "O63": [10.76, 1.52, 2.47], "O65": [7.87, 2.5, 6.48], "Te70": [2.01, 5.74, 7.29], "Te71": [5.03, 1.93, 3.1], "Te72": [4.03, 9.41, 6.25], "Te73": [7.0, 0.92, 5.98], "Te77": [10.81, 6.06, 4.16], "Te79": [9.86, 10.63, 3.96], "Te80": [10.67, 11.32, 7.68], "Te81": [9.09, 7.41, 1.6], "Te83": [7.94, 8.88, 5.96], "Te85": [2.75, 9.55, 9.51], "Te97": [6.41, 12.29, 10.49], "Te98": [5.32, 10.75, 2.12], "Te100": [0.69, 8.39, 5.51], "Ag103": [6.2, -1.04, 8.34]}}, {"charge": "+1", "unpaired_electrons": 0, "carriers": "on or beside the defect", "lowest_of_the_charges_tried_at_fermi_levels": "above 1.15 eV and below 2.45 eV", "formation_energy_in_r2scan_ev": -0.84, "correction_included_in_hse06_ev": 0.28, "bonds_of_the_added_Ag": "O at 2.23, O at 2.25, O at 2.33, Te at 2.86, Te at 2.93 Å", "unpaired_electrons_tried_in_either_method": [0, 2], "starts": {"HSE06": 1, "r²SCAN": 21}, "largest_force_ev_per_angstrom": 0.032, "relaxed_positions_of_atoms_that_moved_over_0.15_angstrom": {"O17": [9.06, 0.28, 8.43], "O21": [9.55, 10.71, 6.09], "O37": [-0.3, -0.3, 6.63], "O38": [5.21, 12.44, 0.64], "Te72": [4.23, 9.52, 6.24], "Te80": [10.8, 11.24, 7.76], "Te83": [7.81, 8.8, 6.01], "Te97": [6.36, 12.13, 10.39], "Ag103": [7.14, -0.8, 8.1]}}, {"charge": "0", "unpaired_electrons": 1, "carriers": "on or beside the defect", "formation_energy_in_r2scan_ev": 1.5, "bonds_of_the_added_Ag": "O at 2.29, O at 2.31, O at 2.41, Te at 2.74, Te at 2.86 Å", "atoms_with_most_spin": [{"atom": "Te73", "spin": 0.38, "from_the_added_atom_angstrom": 2.7, "bonds": "O at 1.92, O at 1.92, O at 2.12, Ag at 2.74 Å"}, {"atom": "Ag103", "spin": 0.19}, {"atom": "O47", "spin": 0.11, "from_the_added_atom_angstrom": 4.8, "bonds": "Te at 1.88, Te at 2.12 Å"}], "unpaired_electrons_tried_in_either_method": [1], "starts": {"HSE06": 1, "r²SCAN": 14}, "largest_force_ev_per_angstrom": 0.037, "relaxed_positions_of_atoms_that_moved_over_0.15_angstrom": {"O6": [0.54, 11.59, 9.05], "O17": [9.23, 0.3, 8.48], "O21": [9.6, 10.71, 6.08], "O23": [3.3, 7.25, 8.07], "O24": [5.05, 1.39, 6.94], "O32": [3.05, 8.39, 1.55], "O35": [4.7, 4.07, 3.24], "O37": [-0.22, -0.27, 6.62], "O38": [5.23, 12.49, 0.64], "O39": [4.43, 6.78, 3.76], "O43": [6.46, 10.03, 6.32], "O47": [5.9, 2.36, 4.64], "O52": [3.65, 5.63, 1.39], "O55": [6.82, 7.68, 7.87], "O64": [6.55, 7.56, 5.16], "O68": [3.17, 11.38, 9.92], "Te71": [5.0, 2.12, 3.01], "Te80": [10.93, 11.26, 7.78], "Te83": [7.77, 8.74, 5.99], "Te95": [5.98, 7.6, 3.17], "Te97": [6.34, 12.16, 10.36], "Ag103": [7.21, -0.75, 8.09]}}, {"charge": "−1", "unpaired_electrons": 0, "carriers": "on or beside the defect", "lowest_of_the_charges_tried_at_fermi_levels": "above 2.45 eV", "formation_energy_in_r2scan_ev": 3.13, "correction_included_in_hse06_ev": -0.19, "bonds_of_the_added_Ag": "O at 2.27, O at 2.36, O at 2.49, Te at 2.66, Te at 3.04 Å", "unpaired_electrons_tried_in_either_method": [0], "starts": {"HSE06": 1, "r²SCAN": 13}, "largest_force_ev_per_angstrom": 0.039, "relaxed_positions_of_atoms_that_moved_over_0.15_angstrom": {"O1": [2.04, 4.93, 6.93], "O2": [4.89, 8.77, 10.24], "O4": [5.54, 7.48, 1.09], "O5": [4.54, 4.25, 7.78], "O6": [0.79, 11.34, 9.11], "O7": [6.52, 4.31, 11.28], "O8": [8.84, 2.41, 3.76], "O9": [9.03, 12.01, 4.23], "O10": [1.33, 6.94, 0.03], "O11": [7.27, 4.88, 6.95], "O12": [11.03, 8.25, 4.33], "O13": [7.81, 9.68, 9.12], "O14": [1.64, 4.14, 10.7], "O15": [11.31, 6.93, 7.05], "O16": [8.95, 3.26, 0.69], "O17": [9.31, -0.06, 8.67], "O18": [0.01, 1.72, 5.15], "O19": [8.63, 6.12, 0.52], "O20": [6.98, 1.71, 10.4], "O21": [9.78, 10.33, 6.17], "O22": [9.08, 6.5, 5.41], "O23": [3.81, 6.98, 7.98], "O24": [4.74, 1.78, 7.05], "O25": [10.17, 0.15, 0.19], "O26": [2.09, 9.51, 3.83], "O27": [10.72, 7.91, 0.93], "O28": [4.55, 11.4, 5.35], "O29": [8.44, 9.2, 4.18], "O30": [6.65, 2.79, 2.09], "O31": [1.66, 1.44, 10.19], "O32": [3.02, 8.5, 1.08], "O33": [6.12, 5.58, 9.1], "O34": [1.48, 1.18, 2.94], "O35": [4.0, 3.63, 2.46], "O36": [8.36, 3.66, 9.22], "O37": [-0.27, -0.36, 6.72], "O38": [5.39, 12.63, 0.66], "O39": [4.41, 6.64, 3.65], "O40": [9.54, 10.63, 1.85], "O41": [8.24, 8.81, 0.29], "O42": [9.14, 7.37, 8.81], "O43": [6.66, 9.94, 6.05], "O44": [9.65, 3.76, 6.02], "O45": [2.42, 2.53, 7.93], "O46": [11.57, 6.46, 9.57], "O47": [5.62, 3.54, 4.69], "O48": [1.48, 6.72, 2.72], "O49": [1.45, 4.14, 2.09], "O50": [3.86, 11.63, 2.59], "O51": [4.8, 10.15, 7.85], "O52": [3.51, 5.67, 1.25], "O53": [4.38, 1.47, 9.8], "O54": [6.7, 11.85, 2.97], "O55": [6.6, 7.67, 7.74], "O56": [3.36, 1.64, 4.7], "O57": [0.73, 9.69, -0.15], "O58": [2.6, 9.87, 6.55], "O59": [5.39, 9.28, 3.36], "O60": [10.71, 2.52, 8.11], "O61": [13.74, 7.74, 5.83], "O62": [10.0, 6.05, 2.85], "O63": [10.66, 0.81, 2.85], "O64": [6.56, 7.44, 5.1], "O65": [7.46, 2.35, 6.37], "O66": [0.18, 2.25, 0.97], "O67": [7.72, 11.62, 0.11], "O68": [3.55, 11.18, 10.04], "Te69": [7.67, 4.35, 1.45], "Te70": [1.96, 6.64, 7.54], "Te71": [5.15, 2.41, 3.25], "Te72": [4.71, 9.65, 5.96], "Te73": [6.12, 0.94, 6.01], "Te74": [9.26, 10.54, -0.01], "Te75": [0.02, 5.44, -0.09], "Te76": [0.71, 11.56, -0.26], "Te77": [10.75, 6.41, 4.57], "Te78": [7.85, 3.98, 5.38], "Te79": [9.98, 10.3, 4.31], "Te80": [11.1, 11.05, 7.91], "Te81": [9.05, 7.53, 1.68], "Te82": [5.55, 5.95, 7.29], "Te83": [7.9, 8.44, 5.96], "Te84": [2.91, 12.22, 4.14], "Te85": [3.57, 9.53, 9.18], "Te86": [10.26, 5.96, 8.23], "Te87": [1.92, 2.87, 0.6], "Te88": [6.47, 3.58, 9.52], "Te89": [9.83, 2.62, 9.96], "Te90": [3.49, 3.28, 6.57], "Te91": [8.67, 0.83, 2.76], "Te92": [10.21, 1.83, 6.41], "Te93": [3.99, 7.16, 0.12], "Te94": [7.39, 7.97, 9.55], "Te95": [5.95, 7.51, 3.13], "Te96": [1.12, 8.21, 1.5], "Te97": [6.32, 12.34, 10.26], "Te98": [5.55, 10.97, 1.91], "Te99": [-0.18, 2.07, 3.09], "Te100": [1.32, 9.1, 5.41], "Te101": [2.84, 0.85, 8.89], "Te102": [2.82, 5.29, 2.98], "Ag103": [7.27, -0.62, 7.85]}}]}